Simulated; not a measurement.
{"material": "HfO2 with Ba on 3.12% of the cation sites and Mo on 3.12% of the cation sites, stress-free", "series": ["Fluorite oxides with 1 Ba on cation sites and 1 Mo on cation sites, in a cell of 32 formula units, stress-free: the host changes", "HfO2 with 1 X on cation sites and 1 Mo on cation sites, in a cell of 32 formula units, stress-free: the element X changes", "HfO2 with n Ba on cation sites and n Mo on cation sites, in a cell of 32 formula units, stress-free: the number n changes"], "method": "Plane-wave PAW DFT in our DFT code, with static nuclei, in a neutral periodic cell of 32 formula units, Hf30BaMoO64. Structures were searched with the learned potential PET-MAD, which also proposed the steps, and relaxed on r²SCAN+rVV10's forces at the k-point (¼, ¼, ¼). Values in r²SCAN, PBEsol and LDA are each relaxed again in that functional, on its own lattice, and HSE06's are single points on the r²SCAN+rVV10 structures. Energies, gaps and charges are taken on four k-points that include Γ, after a search for lower electronic states, which also tries spin in the main method, and in the others if the gap is narrow. A gap is between the last filled and the first empty level there, a defect's included. The smooth cutoff is centred at 570 eV, or 510 eV in HSE06. The cell's edges are free and its angles held. The polar phase's long axis is a, its polar and spacer layers alternate along b, and its polar axis is c. Space groups are those of the pure oxides. The starting state was tested for a plateau by relaxing its atoms further, towards 0.001 eV/Å, and then its cell if they moved, and any fall of over 0.5 meV per formula unit was kept. The reversed states and any minimum on a route weren't tested so. The cations are in one fixed quasi-random arrangement. Coordinations are Hoppe's effective ones, with their weighted bond lengths. The dopants' and vacancies' sites aren't searched again in the reversed state, so it can differ in energy. Uniform reversal is a climbing elastic band on which the rows of anions along c are held in step, as is the ions' net shift along a and b. The atoms are otherwise free. A barrier is its top over the starting state. That top wasn't tested for a second unstable direction, so a lower way may lie beside it. The polarisation is half the charge that a reversal moves along c, by Berry phases. Those phases, and the images' and the reversed state's energies, are at (¼, ¼, ¼). The steepest slope is the field along c at which the band's own path would run downhill throughout. Nothing is relaxed in a field, so it only estimates the intrinsic coercive field. Real films switch by nuclei and moving walls, at lower fields. The free path holds no atoms, and its barrier depends on the cell's size. It was searched with PET-MAD, on which its way between the saddles rests. The other methods have only the saddle that is highest in the main one.", "known_errors": ["The checks against measurements give mean differences, for r²SCAN+rVV10 unless another method is named. Our marks were set beforehand. A value's is in brackets, and changes between compositions or stresses have to be within 50% of their size, with 80% going the right way.", "The polarisation by the tetragonal route, against spontaneous ones inferred from Y-doped HfO2 films: 12% off on 3 values (mark 20%). This met our marks.", "That polarisation, against √3 times the remanent one of (111) HfO2 films with Ce, Y or Zr: 2.1 times as large on 5 values (mark 20%); the changes are 46% off; 2 of 2 go the right way. This missed our marks. A remanent value counts only the part of a film that is polar and switches.", "The steepest slope of a uniform reversal's energy against its polarisation, on the route where it's least, against the coercive fields along c of (111) HfO2 films with Ce, Y or Zr: 7.7 times as large on 5 values (mark 50%). This missed our marks. Films switch by nuclei and moving walls.", "Barriers have no measured values. Other dopants weren't checked, nor the effects of vacancies or strain.", "VASP's r²SCAN+rVV10 differs by 4% on 22 barriers (of 74 meV per formula unit on average).", "In undoped crystals, on 24 barriers (of 106 meV per formula unit on average), the differences from the RPA are 5% for r²SCAN+rVV10, 7% for r²SCAN, 5% for PBEsol, 9% for LDA and 12% for HSE06.", "The free path is searched twice, the second time harder, and the lower sound one is kept. ", "Our DFT code warns that the Berry phases' mesh is coarse, but 2×2×4 k-points changed 15 polarisations by 0.3% at most.", "Another quasi-random arrangement of the dopants changed 48 uniform barriers by 11% on average, and 37 meV per formula unit at most."], "doubts": ["Some of these results are doubtful; see the notes after them."], "starting_state": {"r²SCAN+rVV10": {"a_b_c_A": [5.256, 5.044, 5.072], "volume_per_cation_site_A3": 33.62, "by_element": {"Ba": {"coordination": 6.9, "bond_A": 2.481, "bader_charge_e": 1.54}, "Hf": {"coordination": 6.6, "bond_A": 2.13, "bader_charge_e": 2.73}, "Mo": {"coordination": 6.0, "bond_A": 1.962, "bader_charge_e": 2.84}, "O": {"coordination": 3.3, "bond_A": 2.121, "bader_charge_e": -1.35}}, "mean_anion_shifts_from_fluorite_A": {"tetragonal_along_a": 0.357, "polar_along_c": 0.283, "antipolar_along_c": 0.285}}, "gap_eV": {"r²SCAN+rVV10": 1.79, "HSE06": 2.76}}, "uniform_reversal": {"by the tetragonal structure": {"motion": "The threefold oxygens go back through their fluorite sites, and the same layers end polar.", "barrier_meV_per_formula_unit": {"r²SCAN+rVV10": 54.2, "r²SCAN": 49.6, "PBEsol": 51.4, "LDA": 55.1, "HSE06": 40.1}, "polarisation_uC_per_cm2": {"r²SCAN+rVV10": 52.4, "r²SCAN": 49.1, "PBEsol": 52.5, "LDA": 55.9}, "steepest_slope_as_a_field_there_and_back_MV_per_cm": {"r²SCAN+rVV10": [12.7, 12.8], "r²SCAN": [11.6, 11.7], "PBEsol": [12.4, 12.4], "LDA": [13.6, 13.6]}, "reversed_state's_energy_meV_per_formula_unit": {"r²SCAN+rVV10": -14.0, "r²SCAN": -13.8, "PBEsol": -12.4, "LDA": -12.6}, "r²SCAN+rVV10": {"tetragonal_minimum": "yes", "anions'_mean_travel_against_the_cations_A": 0.567, "effective_charge_of_an_anion_over_that_travel_e": -1.94, "images": {"charge_switched_uC_per_cm2": [0.0, 8.5, 17.3, 26.3, 36.5, 45.4, 54.6, 63.7, 69.8, 81.5, 90.2, 97.5, 104.8], "energy_meV_per_formula_unit": [0.0, 9.5, 31.7, 50.5, 54.1, 48.2, 37.7, 40.6, 41.9, 31.9, 11.3, -6.6, -14.0], "largest_force_left_eV_per_A": 0.06}}, "top": {"r²SCAN+rVV10": {"a_b_c_A": [5.28, 5.082, 5.077], "volume_per_cation_site_A3": 34.05, "by_element": {"Ba": {"coordination": 7.8, "bond_A": 2.525, "bader_charge_e": 1.53}, "Hf": {"coordination": 6.2, "bond_A": 2.117, "bader_charge_e": 2.73}, "Mo": {"coordination": 4.4, "bond_A": 1.832, "bader_charge_e": 2.85}, "O": {"coordination": 3.0, "bond_A": 2.105, "bader_charge_e": -1.35}}, "mean_anion_shifts_from_fluorite_A": {"tetragonal_along_a": 0.324, "polar_along_c": 0.08, "antipolar_along_c": 0.097}}, "gap_eV": {"r²SCAN+rVV10": 2.38, "HSE06": 3.4}}}, "with the layers changing roles": {"motion": "The spacer layers turn polar as the polar ones turn into spacers. Halfway is the Pbcn structure, or the tetragonal one where the antipolar shift vanishes.", "barrier_meV_per_formula_unit": {"r²SCAN+rVV10": 60.9, "r²SCAN": 43.3, "PBEsol": 58.2, "HSE06": 36.2}, "HSE06_along_the_band": {"about": "The r²SCAN+rVV10 top is image 10, where the start is 0. HSE06 was run on each inner image whose r²SCAN+rVV10 energy over the start is positive and exceeds 80% of HSE06's at that top, and its highest counts as its top. Its own path wasn't relaxed.", "energy_by_image_meV_per_formula_unit": {"3": 10.4, "4": 13.1, "5": 11.2, "6": 7.3, "7": 19.2, "8": 29.0, "9": 26.6, "10": 36.2, "11": 33.1, "12": 30.4, "13": 22.0}}, "another_way": "In r²SCAN+rVV10 this band keeps an antipolar shift halfway, as the Pbcn structure does. A second band to the same state, begun by the tetragonal structure, has a barrier of 59.0 meV per formula unit.", "polarisation_uC_per_cm2": {"r²SCAN+rVV10": 52.9, "r²SCAN": 49.6, "PBEsol": 52.9, "LDA": 56.2}, "steepest_slope_as_a_field_there_and_back_MV_per_cm": {"r²SCAN": [22.9, 8.7], "PBEsol": [9.5, 10.4]}, "reversed_state's_energy_meV_per_formula_unit": {"r²SCAN+rVV10": 1.7, "r²SCAN": 2.6, "PBEsol": 1.5, "LDA": 0.4}, "no_field": "In r²SCAN+rVV10 and LDA the band takes another way, or is too irregular for one.", "antipolar_shift_near_halfway_A": {"r²SCAN+rVV10": 0.2, "r²SCAN": 0.26, "PBEsol": 0.19, "LDA": 0.01}, "r²SCAN+rVV10": {"anions'_mean_travel_against_the_cations_A": 0.57, "effective_charge_of_an_anion_over_that_travel_e": -1.95, "images": {"charge_switched_uC_per_cm2": [0.0, 6.7, 13.9, 21.3, 28.2, 34.9, 41.6, 41.4, 47.0, 43.4, 49.0, 69.0, 78.8, 86.8, 93.5, 99.7, 105.7], "energy_meV_per_formula_unit": [0.0, 5.8, 19.0, 34.3, 45.9, 51.1, 52.6, 56.1, 60.7, 58.9, 60.9, 52.1, 46.2, 35.0, 20.0, 7.1, 1.7], "largest_force_left_eV_per_A": 0.08}}, "top": {"r²SCAN+rVV10": {"a_b_c_A": [5.384, 5.061, 5.088], "volume_per_cation_site_A3": 34.66, "by_element": {"Ba": {"coordination": 7.4, "bond_A": 2.529, "bader_charge_e": 1.54}, "Hf": {"coordination": 5.9, "bond_A": 2.102, "bader_charge_e": 2.73}, "Mo": {"coordination": 5.0, "bond_A": 1.877, "bader_charge_e": 2.88}, "O": {"coordination": 2.9, "bond_A": 2.094, "bader_charge_e": -1.35}}, "mean_anion_shifts_from_fluorite_A": {"tetragonal_along_a": 0.381, "polar_along_c": 0.018, "antipolar_along_c": 0.201}}, "gap_eV": {"r²SCAN+rVV10": 2.8, "HSE06": 3.83}}}, "across the cation planes": {"motion": "The threefold oxygens go on through a plane of cations, by the Pbcm structure. That moves charge the opposite way to the other two routes.", "barrier_meV_per_formula_unit": {"r²SCAN+rVV10": 147.0, "r²SCAN": 159.3, "PBEsol": 146.3, "LDA": 143.1, "HSE06": 173.8}, "polarisation_uC_per_cm2": {"r²SCAN+rVV10": 68.0, "r²SCAN": 70.5, "PBEsol": 68.1, "LDA": 67.0}, "steepest_slope_as_a_field_there_and_back_MV_per_cm": {"r²SCAN+rVV10": [17.4, 18.9], "r²SCAN": [18.1, 19.4], "PBEsol": [17.4, 19.3], "LDA": [17.7, 20.4]}, "reversed_state's_energy_meV_per_formula_unit": {"r²SCAN+rVV10": 1.8, "r²SCAN": 2.7, "PBEsol": 1.6, "LDA": 0.6}, "r²SCAN+rVV10": {"anions'_mean_travel_against_the_cations_A": 0.698, "effective_charge_of_an_anion_over_that_travel_e": -2.04, "images": {"charge_switched_uC_per_cm2": [0.0, 7.8, 18.6, 33.5, 51.9, 72.6, 88.6, 103.3, 116.7, 127.9, 136.0], "energy_meV_per_formula_unit": [0.0, 9.9, 45.3, 93.1, 132.3, 146.8, 136.2, 98.8, 47.5, 11.5, 1.8], "largest_force_left_eV_per_A": 0.06}}, "top": {"r²SCAN+rVV10": {"a_b_c_A": [5.265, 4.97, 5.033], "volume_per_cation_site_A3": 32.93, "by_element": {"Ba": {"coordination": 7.2, "bond_A": 2.533, "bader_charge_e": 1.53}, "Hf": {"coordination": 6.3, "bond_A": 2.121, "bader_charge_e": 2.71}, "Mo": {"coordination": 5.6, "bond_A": 1.92, "bader_charge_e": 2.83}, "O": {"coordination": 3.0, "bond_A": 2.103, "bader_charge_e": -1.34}}, "mean_anion_shifts_from_fluorite_A": {"tetragonal_along_a": 0.37, "polar_along_c": 0.65, "antipolar_along_c": 0.65}}, "gap_eV": {"r²SCAN+rVV10": 1.84, "HSE06": 2.8}}}}, "easiest_uniform_route": {"r²SCAN+rVV10": "by the tetragonal structure", "PBEsol": "by the tetragonal structure", "HSE06": "with the layers changing roles", "note": "r²SCAN+rVV10 counts the second band with the layers changing roles. The other methods have only the first bands."}, "lowest_free_path_found": {"search": "PET-MAD relaxed 14 paths, towards 3 reversed states. The one that was kept, by its r²SCAN+rVV10 top, began as the route by the tetragonal structure, taken as a moving front. It has 4 high summits in PET-MAD, of which r²SCAN+rVV10 refined 1.", "barrier_meV_per_formula_unit": {"r²SCAN+rVV10": 37.8, "r²SCAN": 35.9, "PBEsol": 35.3, "LDA": 37.2, "HSE06": 27.7}, "r²SCAN+rVV10": {"barrier_eV_per_cell": 1.21, "barrier_over_the_lowest_uniform_one": 0.7, "rows_of_oxygen_at_the_top": {"under a fifth of the way": 0, "on their way": 8, "over four fifths of the way": 0}}, "top": {"r²SCAN+rVV10": {"a_b_c_A": [5.224, 5.086, 5.077], "volume_per_cation_site_A3": 33.72, "by_element": {"Ba": {"coordination": 7.9, "bond_A": 2.526, "bader_charge_e": 1.53}, "Hf": {"coordination": 6.5, "bond_A": 2.13, "bader_charge_e": 2.73}, "Mo": {"coordination": 4.0, "bond_A": 1.792, "bader_charge_e": 2.8}, "O": {"coordination": 3.1, "bond_A": 2.114, "bader_charge_e": -1.35}}, "mean_anion_shifts_from_fluorite_A": {"tetragonal_along_a": 0.281, "polar_along_c": -0.019, "antipolar_along_c": -0.033}}, "gap_eV": {"r²SCAN+rVV10": 2.56, "HSE06": 3.57}}}, "changes": {"from": "HfO2, stress-free", "the barrier to uniform reversal by the tetragonal structure, in meV per formula unit": {"r²SCAN+rVV10": -31.4, "r²SCAN": -35.0, "PBEsol": -28.4, "LDA": -23.8, "HSE06": -40.1, "methods_agree_on_the_sign": "yes"}, "the barrier to uniform reversal with the layers changing roles, in meV per formula unit": "Not compared, as the two cases' bands pass by different structures halfway.", "the barrier to uniform reversal across the cation planes, in meV per formula unit": {"r²SCAN+rVV10": -20.7, "r²SCAN": -22.7, "PBEsol": -24.2, "LDA": -23.1, "HSE06": -26.3, "methods_agree_on_the_sign": "yes"}, "the barrier on the lowest free path found, in meV per formula unit": {"r²SCAN+rVV10": -23.1, "r²SCAN": -29.5, "PBEsol": -24.7, "LDA": -22.5, "methods_agree_on_the_sign": "yes", "note": "The two paths lead to different reversed states, by different routes, which the methods can rank differently."}, "the polarisation that reverses by the tetragonal structure, in μC/cm²": {"r²SCAN+rVV10": -1.5, "r²SCAN": -3.1, "PBEsol": -1.9, "LDA": -1.0, "methods_agree_on_the_sign": "yes"}, "the polarisation that reverses across the cation planes, in μC/cm²": {"r²SCAN+rVV10": -0.2, "r²SCAN": 1.2, "PBEsol": 0.4, "LDA": -0.4, "methods_agree_on_the_sign": "no"}}, "r²SCAN+rVV10_structure_at_the_top_by_the_tetragonal_structure": {"cell_A": [[10.559, 0.0, 0.0], [0.0, 10.164, 0.0], [0.0, 0.0, 10.153]], "fractional_positions": {"Ba": "0.0042 0.9969 0.0194", "Hf": "0.9994 0.0059 0.5251; 0.0006 0.2448 0.2715; 0.0117 0.2531 0.7671; 0.9938 0.4968 0.0137; 0.9815 0.5091 0.5229; 0.9907 0.7470 0.2727; 0.0091 0.7469 0.7759; 0.2396 0.9968 0.2693; 0.2441 0.9977 0.7581; 0.2625 0.2391 0.0032; 0.2649 0.2351 0.5125; 0.2388 0.5001 0.7613; 0.2687 0.7513 0.0193; 0.2550 0.7360 0.5071; 0.5034 0.0055 0.0125; 0.5105 0.9959 0.5061; 0.5030 0.2490 0.2646; 0.4916 0.2441 0.7612; 0.5118 0.5123 0.0035; 0.5166 0.4957 0.5078; 0.5069 0.7583 0.2525; 0.4828 0.7413 0.7512; 0.7425 0.0168 0.2576; 0.7390 0.0054 0.7741; 0.7566 0.2534 0.0062; 0.7632 0.2464 0.5168; 0.7377 0.5075 0.2597; 0.7387 0.5130 0.7614; 0.7619 0.7539 0.0095; 0.7597 0.7658 0.5198", "Mo": "0.2304 0.4902 0.2633", "O": "0.1610 0.1404 0.1542; 0.1044 0.1275 0.3940; 0.1541 0.1255 0.6341; 0.1311 0.1435 0.8781; 0.0796 0.3867 0.1592; 0.1677 0.3728 0.3870; 0.0894 0.3896 0.6423; 0.1589 0.3863 0.9041; 0.1667 0.6049 0.1446; 0.0948 0.6211 0.3932; 0.1449 0.6358 0.6455; 0.1027 0.6269 0.9026; 0.1253 0.8458 0.1716; 0.1649 0.8879 0.4232; 0.0796 0.8967 0.6708; 0.1721 0.8647 0.8912; 0.4040 0.1448 0.1294; 0.3601 0.1017 0.3877; 0.4015 0.1092 0.6346; 0.3611 0.1055 0.8862; 0.3277 0.3821 0.1707; 0.4188 0.3437 0.4251; 0.3295 0.3453 0.6734; 0.4150 0.3541 0.9213; 0.4125 0.6414 0.1231; 0.3317 0.5914 0.3703; 0.3928 0.6061 0.6226; 0.3549 0.6110 0.8805; 0.3583 0.8880 0.1505; 0.4140 0.8393 0.4128; 0.3322 0.8487 0.6575; 0.4180 0.8518 0.9093; 0.6438 0.1447 0.1386; 0.6067 0.1268 0.3871; 0.6493 0.1336 0.6396; 0.6025 0.1393 0.8909; 0.5748 0.4013 0.1624; 0.6639 0.3799 0.4020; 0.5860 0.3884 0.6625; 0.6610 0.3984 0.9082; 0.6538 0.6369 0.1292; 0.5873 0.6184 0.3699; 0.6449 0.6307 0.6241; 0.6054 0.6413 0.8762; 0.5988 0.8992 0.1566; 0.6586 0.8820 0.3974; 0.5877 0.8809 0.6548; 0.6569 0.8997 0.9184; 0.8775 0.1467 0.1574; 0.8531 0.1084 0.4010; 0.9110 0.1541 0.6324; 0.8489 0.1317 0.8769; 0.8314 0.3927 0.1309; 0.9126 0.3655 0.3987; 0.8362 0.3975 0.6340; 0.9110 0.3633 0.8939; 0.9079 0.6311 0.1375; 0.8406 0.6196 0.3931; 0.8949 0.6460 0.6434; 0.8514 0.6076 0.8964; 0.8419 0.8658 0.1678; 0.9192 0.8547 0.4183; 0.8339 0.9086 0.6331; 0.8818 0.8516 0.8768"}}, "notes_on_the_results": {"doubts": ["In LDA the band with the layers changing roles settled on another way than in r²SCAN+rVV10, so its top (59.2 meV per formula unit) isn't counted as this route's barrier.", "In PBEsol the band with the layers changing roles turns sharply at its highest image, which thus wasn't climbing when the band ended. So that barrier is only that image's height, and may be no saddle's."]}, "run_times": ["tighter r²SCAN+rVV10 relaxations of the phases in our DFT code, 15 runs (96 atoms): 69 to 146 s each on 8 vCPUs (AMD EPYC 9755).", "one route's r²SCAN+rVV10 relaxations and elastic bands in our DFT code, with starts and steps from PET-MAD, 5 runs (96 atoms): 921 to 2,388 s each on 8 vCPUs (AMD EPYC 9755).", "a search for paths with PET-MAD, and its r²SCAN+rVV10 saddles in our DFT code, 2 runs (96 atoms): 1,155 to 1,718 s each on 16 vCPUs (Intel Xeon 6975P-C).", "r²SCAN+rVV10 single points in our DFT code, with a search for lower electronic states and Bader charges (96 atoms): 2,722 s on 8 vCPUs (AMD EPYC 9755).", "the phases, bands and saddle relaxed again in r²SCAN, in our DFT code, with steps from PET-MAD (96 atoms): 3,955 s on 8 vCPUs (AMD EPYC 9755).", "tighter r²SCAN relaxations of the phases in our DFT code (96 atoms): 414 s on 8 vCPUs (AMD EPYC 9755).", "r²SCAN single points in our DFT code, with a search for lower electronic states (96 atoms): 1,519 s on 8 vCPUs (AMD EPYC 9755).", "the phases, bands and saddle relaxed again in PBEsol, in our DFT code, with steps from PET-MAD (96 atoms): 3,136 s on 8 vCPUs (AMD EPYC 9755).", "tighter PBEsol relaxations of the phases in our DFT code (96 atoms): 371 s on 8 vCPUs (AMD EPYC 9755).", "PBEsol single points in our DFT code, with a search for lower electronic states (96 atoms): 333 s on 8 vCPUs (AMD EPYC 9755).", "the phases, bands and saddle relaxed again in LDA, in our DFT code, with steps from PET-MAD (96 atoms): 3,502 s on 8 vCPUs (AMD EPYC 9755).", "tighter LDA relaxations of the phases in our DFT code (96 atoms): 289 s on 8 vCPUs (AMD EPYC 9755).", "LDA single points in our DFT code, with a search for lower electronic states (96 atoms): 207 s on 8 vCPUs (AMD EPYC 9755).", "HSE06 single points in our DFT code, with a search for lower electronic states, 2 runs (96 atoms): 83 to 100 s each on one H100.", "r²SCAN+rVV10 single points in our DFT code, with a search for lower electronic states and Berry phases (96 atoms): 3,815 s on 8 vCPUs (Intel Xeon 6975P-C).", "r²SCAN single points in our DFT code, with a search for lower electronic states and Berry phases (96 atoms): 2,793 s on 8 vCPUs (AMD EPYC 9755).", "PBEsol single points in our DFT code, with a search for lower electronic states and Berry phases (96 atoms): 940 s on 8 vCPUs (AMD EPYC 9755).", "LDA single points in our DFT code, with a search for lower electronic states and Berry phases (96 atoms): 864 s on 8 vCPUs (AMD EPYC 9755).", "r²SCAN+rVV10 single points in our DFT code, with a search for lower electronic states, 3 runs (96 atoms): 218 to 358 s each on 8 vCPUs (AMD EPYC 9755)."]}